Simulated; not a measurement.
{"series": "CH2CHCH* → C2H2* + CH2*, on the clean faces of conductors", "what_changes": "the face", "about": "These values are gathered from the members' own records, and the series may have further members that aren't given here. A pair of members is compared in the methods that have both. The methods disagree on it if two put it in opposite orders, each by more than any stated margin, and it's otherwise too close to tell if one is within that margin. Signs are counted likewise. A percentage is null where the mean size is within the margin. Agreement between methods doesn't show that they're right.", "quantities": [{"quantity": "the reaction's energy, in eV", "methods_and_checks": ["Plane-wave PAW DFT. rev-vdW-DF2 made the structures and vibrations, from starts that learned potentials proposed, and r²SCAN+rVV10, optB88-vdW and RPBE are single points on those structures. optB88-vdW is close kin to rev-vdW-DF2, so their agreement shows little, and RPBE has no dispersion, so it binds large fragments too weakly. A star marks what is adsorbed. Each fragment is alone in its cell on a clean face, where a film that grows is crowded and rough. Energies are electronic, with no zero-point energy unless they say so. Against 9 binding energies of H, O and small molecules on Ru, Rh and Ir, derived from measurements, the mean absolute error was 0.33 eV (29% of the mean size) in rev-vdW-DF2, 0.49 (43%) in r²SCAN+rVV10, 0.33 (29%) in optB88-vdW and 0.29 (25%) in RPBE. In rev-vdW-DF2, all of them were too strong. RPBE's error is mostly that of NH₃ and two alkanes, which it binds too weakly or not at all. In rev-vdW-DF2, 7 differences between them of over 0.2 eV (0.61 on average) were 25% off, and 100% had the right sign. So rev-vdW-DF2 missed our pass mark (0.2 eV and 25%, with differences under 50% off and 85% right in sign). Trends between faces are barely tested. No measured case had a halogen, a precursor or a large ligand, or was on Mo or a compound."], "members": [{"member": "CoSi₂(110)", "rev-vdW-DF2": 0.01, "r²SCAN+rVV10": -0.13, "optB88-vdW": 0.0, "RPBE": 0.04}, {"member": "CoSi₂(111)", "rev-vdW-DF2": 0.05, "r²SCAN+rVV10": -0.03, "optB88-vdW": 0.05, "RPBE": 0.08}, {"member": "Cu(111)", "rev-vdW-DF2": 1.0, "r²SCAN+rVV10": 0.86, "optB88-vdW": 1.05, "RPBE": 1.06}, {"member": "IrSi(011)", "rev-vdW-DF2": 0.6, "r²SCAN+rVV10": 0.43, "optB88-vdW": 0.73, "RPBE": 0.72}, {"member": "MnP-type RhSi(011)", "rev-vdW-DF2": 0.66, "r²SCAN+rVV10": 0.65, "optB88-vdW": 0.67, "RPBE": 0.73}, {"member": "NiAl(100)", "rev-vdW-DF2": -0.36, "r²SCAN+rVV10": -0.37, "optB88-vdW": -0.44, "RPBE": -0.39}, {"member": "NiSi₂(111)", "rev-vdW-DF2": 0.93, "r²SCAN+rVV10": 0.99, "optB88-vdW": 0.99, "RPBE": 1.16}, {"member": "Ni₂Al₃(10-11)", "rev-vdW-DF2": -0.35, "r²SCAN+rVV10": -0.36, "optB88-vdW": -0.44, "RPBE": -0.25}, {"member": "δ-Ni₂Si(100)", "rev-vdW-DF2": 0.59, "r²SCAN+rVV10": 0.5, "optB88-vdW": 0.61, "RPBE": 0.64}], "agreement": {"margin": 0.05, "all methods but RPBE": {"on_each_member's_sign": {"agree": 7, "disagree": 0, "too_close_to_tell": 2}, "on_each_pair's_order": {"agree": 31, "disagree": 3, "too_close_to_tell": 2}}, "all methods": {"on_each_member's_sign": {"agree": 7, "disagree": 0, "too_close_to_tell": 2}, "on_each_pair's_order": {"agree": 31, "disagree": 3, "too_close_to_tell": 2}}, "r²SCAN+rVV10 against rev-vdW-DF2": {"on_each_member's_sign": {"agree": 7, "disagree": 0, "too_close_to_tell": 2}, "on_each_pair's_order": {"agree": 32, "disagree": 1, "too_close_to_tell": 3}, "mean_difference": -0.0656, "mean_absolute_difference_as_percent_of_the_mean_size": 15.6, "mean_absolute_difference_in_changes_between_members_as_percent_of_their_mean_size": 14.8}, "optB88-vdW against rev-vdW-DF2": {"on_each_member's_sign": {"agree": 7, "disagree": 0, "too_close_to_tell": 2}, "on_each_pair's_order": {"agree": 32, "disagree": 1, "too_close_to_tell": 3}, "mean_difference": 0.01, "mean_absolute_difference_as_percent_of_the_mean_size": 9.9, "mean_absolute_difference_in_changes_between_members_as_percent_of_their_mean_size": 12.9}, "RPBE against rev-vdW-DF2": {"on_each_member's_sign": {"agree": 7, "disagree": 0, "too_close_to_tell": 2}, "on_each_pair's_order": {"agree": 31, "disagree": 1, "too_close_to_tell": 4}, "mean_difference": 0.0733, "mean_absolute_difference_as_percent_of_the_mean_size": 15.8, "mean_absolute_difference_in_changes_between_members_as_percent_of_their_mean_size": 13.2}}}, {"quantity": "the barrier, as the rise from the reactants to the highest of them, the top and the products, in eV", "methods_and_checks": ["Plane-wave PAW DFT. rev-vdW-DF2 made the structures and vibrations, from starts that learned potentials proposed, and r²SCAN+rVV10, optB88-vdW and RPBE are single points on those structures. optB88-vdW is close kin to rev-vdW-DF2, so their agreement shows little, and RPBE has no dispersion, so it binds large fragments too weakly. A star marks what is adsorbed. Each fragment is alone in its cell on a clean face, where a film that grows is crowded and rough. Energies are electronic, with no zero-point energy unless they say so. Against 15 barriers of small molecules on Ru, Rh, Ir and NiAl, derived from measurements (three are those of functionals that match molecular beams, one of them RPBE), the mean absolute error was 0.41 eV (46% of the mean size) in rev-vdW-DF2, 0.50 (55%) in r²SCAN+rVV10, 0.35 (39%) in optB88-vdW and 0.16 (18%) in RPBE. On average rev-vdW-DF2 put the 7 from the gas 0.56 eV (77%) too low, the 5 splittings on the surface 0.29 eV (31%) too low and the 3 recombinations 0.28 eV (22%) too high. In rev-vdW-DF2, 29 differences between them of over 0.2 eV (0.87 on average) were 58% off, and 86% had the right sign. So rev-vdW-DF2 missed our pass mark (0.2 eV and 25%, with differences under 50% off and 85% right in sign). RPBE met it. Trends between faces are barely tested. No measured case had a halogen, a precursor or a large ligand, or was on Mo or a silicide."], "members": [{"member": "CoSi₂(110)", "rev-vdW-DF2": 1.23, "r²SCAN+rVV10": 1.18, "optB88-vdW": 1.28, "RPBE": 1.29}, {"member": "CoSi₂(111)", "rev-vdW-DF2": 0.96, "r²SCAN+rVV10": 0.92, "optB88-vdW": 1.01, "RPBE": 1.0}, {"member": "Cu(111)", "rev-vdW-DF2": 1.49, "r²SCAN+rVV10": 1.47, "optB88-vdW": 1.51, "RPBE": 1.56}, {"member": "IrSi(011)", "rev-vdW-DF2": 1.49, "r²SCAN+rVV10": 1.6, "optB88-vdW": 1.57, "RPBE": 1.59}, {"member": "MnP-type RhSi(011)", "rev-vdW-DF2": 1.68, "r²SCAN+rVV10": 1.77, "optB88-vdW": 1.75, "RPBE": 1.86}, {"member": "NiAl(100)", "rev-vdW-DF2": 1.24, "r²SCAN+rVV10": 1.2, "optB88-vdW": 1.23, "RPBE": 1.24}, {"member": "NiSi₂(111)", "rev-vdW-DF2": 1.98, "r²SCAN+rVV10": 2.15, "optB88-vdW": 1.96, "RPBE": 2.13}, {"member": "Ni₂Al₃(10-11)", "rev-vdW-DF2": 1.13, "r²SCAN+rVV10": 1.1, "optB88-vdW": 1.12, "RPBE": 1.29}, {"member": "δ-Ni₂Si(100)", "note": "The top moves an atom of the slab by 0.76 Å, so it doesn't simply lie on the face as that was cut.", "rev-vdW-DF2": 1.18, "r²SCAN+rVV10": 1.15, "optB88-vdW": 1.24, "RPBE": 1.3}], "agreement": {"margin": 0.05, "all methods but RPBE": {"on_each_member's_sign": {"agree": 9, "disagree": 0}, "on_each_pair's_order": {"agree": 31, "disagree": 0, "too_close_to_tell": 5}}, "all methods": {"on_each_member's_sign": {"agree": 9, "disagree": 0}, "on_each_pair's_order": {"agree": 29, "disagree": 1, "too_close_to_tell": 6}}, "r²SCAN+rVV10 against rev-vdW-DF2": {"on_each_member's_sign": {"agree": 9, "disagree": 0}, "on_each_pair's_order": {"agree": 31, "disagree": 0, "too_close_to_tell": 5}, "mean_difference": 0.0178, "mean_absolute_difference_as_percent_of_the_mean_size": 4.7, "mean_absolute_difference_in_changes_between_members_as_percent_of_their_mean_size": 24.2}, "optB88-vdW against rev-vdW-DF2": {"on_each_member's_sign": {"agree": 9, "disagree": 0}, "on_each_pair's_order": {"agree": 31, "disagree": 0, "too_close_to_tell": 5}, "mean_difference": 0.0322, "mean_absolute_difference_as_percent_of_the_mean_size": 3.0, "mean_absolute_difference_in_changes_between_members_as_percent_of_their_mean_size": 12.3}, "RPBE against rev-vdW-DF2": {"on_each_member's_sign": {"agree": 9, "disagree": 0}, "on_each_pair's_order": {"agree": 29, "disagree": 1, "too_close_to_tell": 6}, "mean_difference": 0.0978, "mean_absolute_difference_as_percent_of_the_mean_size": 7.1, "mean_absolute_difference_in_changes_between_members_as_percent_of_their_mean_size": 19.8}}}]}